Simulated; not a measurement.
{"subject": "Segregation of Al to the coincidence interface of Cu(111) with two sheets of 2H-MoS2", "series": ["Guests at the coincidence interface of Cu(111) with two sheets of 2H-MoS2, in which the guest changes", "Al at the interfaces of Cu (fcc), in which the other material or the faces that meet changes"], "method": "Plane-wave PAW r²SCAN+rVV10, at a cutoff of 450 eV, with no spin–orbit coupling, zero-point energy or entropy. The periodic cell has 186 sites and one guest for every 1.04 nm² of the interface, 11.0 Å from its images. Its size is fixed, and its second interface, whose atoms are held, is 12.5 Å away across the Cu. The learned potential PET-MAD proposed forms at the interface from 29 starts. r²SCAN+rVV10 relaxed 9 of those forms, mostly the likeliest to be lowest. The perfect crystal, in a cell of 108 sites, was searched likewise. The starts had the guest both on sites and in holes, and an atom that it replaces goes to the perfect crystal. A guest beside a vacancy wasn't tried, and a large one may lie lower there. Nor was it tried on the sites of the MoS2 or inside that, where it may lie lower. Relaxations ran to 0.015 eV/Å, looser than the program's default, on 4 k-points with a Gaussian smearing of 0.25 eV. Each energy is a single point on 24 k-points, at a smearing of 0.15 eV, with a search for lower electronic states, extrapolated to no smearing. In those the program solves a few k-points and interpolates to the rest, which isn't its default, and the search's trials take a coarser mesh. The other cells' meshes are about as dense. The other methods are such single points on r²SCAN+rVV10's lowest structures, scaled to their own volume of Cu: rev-vdW-DF2 (360 eV, lengths × 1.0138) and RPBE+D4 (360 eV, lengths × 0.998). Neighbours are an element's atoms up to 1.25 times as far as its nearest. A Bader charge is left out where the program warned that the basins are ill-defined. A segregation energy is a form's energy less that of the guest's lowest form in the perfect crystal, so a negative one means that the interface binds it. Whether the guest would dissolve or precipitate isn't tested.", "known_errors": "In our tests on 6 cases at interfaces, twice the area moved the lowest segregation energy by 0.04 eV on average (8% of the mean size, and at most 0.11 eV), and the change in the work of separation by 0.07 eV on average (8% of the mean size, and at most 0.18 eV). Harder searches on other potentials found a form over 0.05 eV lower, in the bulk or at the interface, in none of 20 random cases, and on the faces in 4 of 20. None of those tests had a compound wire or SiO2. ", "lab_check": "Too few measurements could be compared to pass or fail our segregation energies at interfaces. Against the only one, a loosely measured enthalpy at Al's interface with Al₂O₃, r²SCAN bound the guest too weakly, by 57% of the measured size.", "clean_interface": {"method": "r²SCAN+rVV10", "surface_cells_of_wire_and_partner": [19, 12], "angle_between_their_shortest_lattice_vectors_deg": 6.6, "wire_strain_percent": 0, "partner_principal_strains_percent": [-0.2, -0.2], "wire_thickness_A": 12.5, "partner_thickness_A": 11.7, "wire_atoms_in_a_full_layer": 19, "wire_atoms_added_at_the_interface": 0, "wires_outer_layers": [{"atoms": 19, "spacing_from_the_partners_first_layer_A": 2.32}], "pairs_across_the_interface": {"Cu-Mo": {"shortest_A": 3.98}, "Cu-S": {"shortest_A": 2.3, "within_2.84_A": {"pairs_per_nm2": 17.3, "mean_A": 2.55}}}, "work_of_separation_J_m2": 1.04, "work_of_parting_one_layer_within_the_wire_J_m2": 3.53, "found_by": "learned potentials' searches over translations and the number of the wire's atoms, with the lowest forms relaxed in r²SCAN+rVV10. The orientation and termination were chosen, and the interface was kept sharp."}, "in_the_perfect_crystal": [{"form": "in place of Cu", "r²SCAN+rVV10": {"site_without_the_guest": {"neighbours": "12 Cu at a mean 2.52 Å", "Voronoi_volume_A3": 11.3}, "guest_to_neighbours_A": {"Cu": [2.53, 2.53, 2.53, 2.53, 2.53, 2.53, 2.53, 2.53, 2.53, 2.53, 2.53, 2.53]}, "guest_Voronoi_volume_A3": 11.5, "largest_move_of_the_host_A": 0.02, "guest_Bader_charge_e": 1.8}}], "at_the_interface": [{"form": "in place of Cu, 3.1 Å from the plane", "such_places_per_nm2": 2.88, "r²SCAN+rVV10": {"site_without_the_guest": {"neighbours": "12 Cu at a mean 2.52 Å", "Voronoi_volume_A3": 11.4}, "guest_to_neighbours_A": {"Cu": [2.52, 2.53, 2.53, 2.53, 2.53, 2.53, 2.54, 2.54, 2.55, 2.57, 2.57, 2.58]}, "guest_Voronoi_volume_A3": 11.6, "largest_move_of_the_host_A": 0.04, "guest_Bader_charge_e": 1.81, "segregation_energy_eV": 0.06}}, {"form": "in place of Cu, 3.2 Å from the plane", "such_places_per_nm2": 2.88, "r²SCAN+rVV10": {"site_without_the_guest": {"neighbours": "12 Cu at a mean 2.52 Å", "Voronoi_volume_A3": 11.3}, "guest_to_neighbours_A": {"Cu": [2.52, 2.52, 2.52, 2.52, 2.52, 2.54, 2.54, 2.54, 2.54, 2.55, 2.56, 2.57]}, "guest_Voronoi_volume_A3": 11.5, "largest_move_of_the_host_A": 0.07, "guest_Bader_charge_e": 1.82, "segregation_energy_eV": 0.08}}, {"form": "in place of Cu, 3.2 Å from the plane", "such_places_per_nm2": 2.88, "r²SCAN+rVV10": {"site_without_the_guest": {"neighbours": "12 Cu at a mean 2.51 Å", "Voronoi_volume_A3": 11.3}, "guest_to_neighbours_A": {"Cu": [2.5, 2.52, 2.52, 2.53, 2.53, 2.54, 2.54, 2.54, 2.55, 2.55, 2.55, 2.56]}, "guest_Voronoi_volume_A3": 11.5, "largest_move_of_the_host_A": 0.07, "guest_Bader_charge_e": 1.83, "segregation_energy_eV": 0.08}}, {"form": "in place of Cu, 3.2 Å from the plane", "such_places_per_nm2": 2.88, "r²SCAN+rVV10": {"site_without_the_guest": {"neighbours": "12 Cu at a mean 2.51 Å", "Voronoi_volume_A3": 11.2}, "guest_to_neighbours_A": {"Cu": [2.49, 2.52, 2.52, 2.52, 2.52, 2.53, 2.53, 2.54, 2.54, 2.55, 2.56, 2.56]}, "guest_Voronoi_volume_A3": 11.5, "largest_move_of_the_host_A": 0.08, "guest_Bader_charge_e": 1.84, "segregation_energy_eV": 0.1}}, {"form": "in place of Cu, 3.2 Å from the plane", "such_places_per_nm2": 0.96, "r²SCAN+rVV10": {"site_without_the_guest": {"neighbours": "12 Cu at a mean 2.51 Å", "Voronoi_volume_A3": 11.2}, "guest_to_neighbours_A": {"Cu": [2.5, 2.5, 2.5, 2.51, 2.52, 2.52, 2.54, 2.54, 2.54, 2.55, 2.55, 2.55]}, "guest_Voronoi_volume_A3": 11.4, "largest_move_of_the_host_A": 0.04, "segregation_energy_eV": 0.11}}, {"form": "in place of Cu, 3.2 Å from the plane", "such_places_per_nm2": 2.88, "r²SCAN+rVV10": {"site_without_the_guest": {"neighbours": "12 Cu at a mean 2.51 Å", "Voronoi_volume_A3": 11.2}, "guest_to_neighbours_A": {"Cu": [2.5, 2.5, 2.51, 2.52, 2.52, 2.53, 2.53, 2.54, 2.54, 2.54, 2.55, 2.56]}, "guest_Voronoi_volume_A3": 11.4, "largest_move_of_the_host_A": 0.05, "guest_Bader_charge_e": 1.85, "segregation_energy_eV": 0.12}}, {"form": "in place of Cu, 3.3 Å from the plane (the tightest site)", "such_places_per_nm2": 2.88, "r²SCAN+rVV10": {"site_without_the_guest": {"neighbours": "12 Cu at a mean 2.50 Å", "Voronoi_volume_A3": 11.1}, "guest_to_neighbours_A": {"Cu": [2.48, 2.49, 2.51, 2.51, 2.51, 2.51, 2.52, 2.54, 2.54, 2.54, 2.55, 2.55]}, "guest_Voronoi_volume_A3": 11.3, "largest_move_of_the_host_A": 0.04, "guest_Bader_charge_e": 1.86, "segregation_energy_eV": 0.14}}, {"form": "in place of Cu, 1.3 Å from the plane (the roomiest site)", "such_places_per_nm2": 0.96, "r²SCAN+rVV10": {"site_without_the_guest": {"neighbours": "9 Cu at a mean 2.48 Å and 3 S at a mean 3.04 Å", "Voronoi_volume_A3": 12.6}, "guest_to_neighbours_A": {"Cu": [2.46, 2.46, 2.46, 2.49, 2.49, 2.49, 2.51, 2.51, 2.51], "S": [3.12, 3.12, 3.14]}, "guest_Voronoi_volume_A3": 12.9, "largest_move_of_the_host_A": 0.06, "guest_Bader_charge_e": 1.68, "segregation_energy_eV": 0.45}}], "lowest_form": {"segregation_energy_eV": {"r²SCAN+rVV10": 0.06, "rev-vdW-DF2": 0.07, "RPBE+D4": 0.04}, "agreement": "In r²SCAN+rVV10 and rev-vdW-DF2 the guest prefers the bulk. In RPBE+D4 the value is within 0.05 eV of zero. They span 0.03 eV, or 43% of the largest."}, "cohesion": {"method": "The cell is parted between its two materials by 13 Å of vacuum, with a dipole correction, and relaxed. The change in the work of separation is the guest's energy on the faces less that in its lowest form at the interface (Rice and Wang's measure), so a positive one strengthens it and a negative one embrittles it. This is ideal brittle parting, with no plasticity, and it matters only as far as the guest gathers there. r²SCAN+rVV10 relaxed 4 of the potential's forms on the faces. The two materials stay joined at the cell's second interface.", "lab_check": "This sort missed its lab check, of the sign of a guest's effect on adhesion. With the guest in the lowest form that counted on either face, r²SCAN (in some cases r²SCAN+rVV10) had the right sign in 12 of 13 cases where it lowers a measured adhesion, and in 6 of 11 where it raises one (3 of 11 before we found values on oxides' faces unsound, and stopped counting them). With the guest kept on the wire's face those were 9 of 13 and 9 of 11. Most of the measurements are loose, and a bare face can be far more reactive than a real one.", "with_the_guest_on_the_face_of_the_wire": {"form": "in place of Cu, in the outermost plane of the face of Cu", "r²SCAN+rVV10": {"site_without_the_guest": {"neighbours": "9 Cu at a mean 2.51 Å"}, "guest_to_neighbours_A": {"Cu": [2.53, 2.53, 2.53, 2.53, 2.53, 2.53, 2.63, 2.63, 2.63]}, "largest_move_of_the_host_A": 0.03, "guest_Bader_charge_e": 1.4, "change_in_work_function_eV": 0.0, "segregation_energy_eV": -0.22}, "change_in_work_of_separation_eV_per_guest": {"r²SCAN+rVV10": -0.28, "rev-vdW-DF2": -0.19, "RPBE+D4": -0.25}, "at_this_coverage": {"r²SCAN+rVV10": {"J_m2": -0.04, "percent_of_the_clean_work": -4.1}}, "agreement": "The methods agree on the sign. In r²SCAN+rVV10, rev-vdW-DF2 and RPBE+D4 it lowers the work of separation of the interface. They span 0.09 eV, or 32% of the largest."}, "with_the_guest_on_the_face_of_the_other_material": {"form": "added, 1.7 Å beyond the outermost plane of the face of MoS2", "r²SCAN+rVV10": {"guest_to_neighbours_A": {"S": [2.55, 2.55, 2.55], "Mo": [3.3]}, "largest_move_of_the_host_A": 0.04, "guest_Bader_charge_e": 1.02, "change_in_work_function_eV": -0.85, "segregation_energy_eV": 2.83}, "change_in_work_of_separation_eV_per_guest": {"r²SCAN+rVV10": 2.77, "rev-vdW-DF2": 2.3, "RPBE+D4": 2.63}, "at_this_coverage": {"r²SCAN+rVV10": {"J_m2": 0.43, "percent_of_the_clean_work": 40.9}}, "agreement": "The methods agree on the sign. In r²SCAN+rVV10, rev-vdW-DF2 and RPBE+D4 it raises the work of this parting, which isn't the easiest. They span 0.47 eV, or 17% of the largest."}}, "structure": {"about": "The lowest form at the interface, relaxed in r²SCAN+rVV10, in Å, from the guest outwards. The interface is normal to z.", "cell": [[-10.069, 4.36, 0.0], [1.259, -10.901, 0.0], [0.0, 0.0, 24.256]], "atoms": "Al 0.00 0.00 0.00; Cu 1.24 2.20 0.00; Cu 2.52 0.03 0.00; Cu -2.52 -0.01 -0.07; Cu 1.27 -2.18 -0.04; Cu -1.25 -2.20 -0.08; Cu -0.07 1.45 2.07; Cu -1.28 -0.80 2.04; Cu -1.29 2.19 -0.04; Cu 1.29 -0.76 2.07; Cu 1.26 0.75 -2.11; Cu 0.00 -1.44 -2.13; Cu -1.26 0.74 -2.12; Cu -2.58 1.43 1.98; Cu 0.02 -2.97 1.97; Cu 2.50 -1.42 -2.12; Cu 2.52 1.51 2.05; Cu -2.52 -1.44 -2.13; Cu -0.01 2.91 -2.13; Cu -2.52 -2.93 1.89; Cu -3.80 -0.75 1.91; Cu 3.77 -2.15 -0.07; Cu 3.76 2.20 -0.05; Cu -0.01 -4.36 -0.15; Cu -0.03 4.36 -0.09; Cu -1.35 3.65 1.96; Cu 1.18 3.69 2.01; Cu 2.57 -2.93 1.98; Cu -3.79 -2.18 -0.10; Cu -3.78 2.20 -0.11; Cu 3.75 0.75 -2.13; Cu 3.83 -0.69 2.01; Cu 1.26 -3.61 -2.15; Cu 2.50 2.92 -2.12; Cu -3.78 0.74 -2.13; Cu -1.26 -3.62 -2.17; Cu -2.52 2.91 -2.15; Cu -1.25 -0.70 -4.19; Cu 1.25 -0.69 -4.22; Cu 0.00 1.46 -4.22; S -0.39 1.48 4.34; S 1.45 -1.02 4.34; S -1.65 -1.38 4.29; Cu 2.50 -4.35 -0.10; Cu -2.53 4.37 -0.15; Cu 0.01 -2.87 -4.21; Cu -2.52 1.47 -4.19; Cu 2.50 1.47 -4.22; S 2.70 1.82 4.33; Cu 1.23 -5.09 1.89; Cu -3.79 3.66 1.88; Cu 3.76 -3.61 -2.12; S -3.54 1.14 4.24; Cu -3.77 -0.71 -4.16; Cu 2.51 -2.87 -4.18; Cu 3.75 -0.69 -4.20; Cu -2.52 -2.88 -4.19; Cu -1.27 5.09 -2.17; Cu 1.25 3.64 -4.20; Cu -1.26 3.63 -4.21; S 0.21 -3.93 4.25; Mo 1.26 0.76 5.93; Cu 5.05 -2.90 1.91; S 0.86 4.35 4.28; Mo -1.89 0.41 5.88; Cu -5.05 2.94 -2.13; Mo 0.00 -2.14 5.88; S -2.28 4.01 4.25; S 4.57 -0.69 4.28; Cu 0.00 0.02 -6.32; S 3.33 -3.58 4.24; Cu 3.76 -5.07 1.91; Cu -2.53 5.82 1.83; Cu 5.02 -4.35 -0.10; Cu 2.50 -5.81 -2.13; Cu -5.05 4.39 -0.10; Cu 1.25 -5.07 -4.19; Cu -2.52 0.01 -6.23; Cu -3.79 5.10 -2.17; Cu -1.25 -2.15 -6.25; Cu -3.79 3.66 -4.19; Cu 1.28 -2.14 -6.28; Cu -1.27 2.18 -6.28; Mo -0.62 3.30 5.88; Cu 2.52 0.04 -6.32; Cu 1.24 2.21 -6.32; Mo 3.14 -1.79 5.88; Mo -3.15 -2.50 5.84; Cu 5.02 -2.88 -4.16; Mo 2.53 3.66 5.87; Mo 4.40 1.12 5.87; Cu 3.75 -6.54 -0.07; Mo -3.78 2.94 5.84; Cu 3.76 -5.07 -4.15; Cu -3.79 6.55 -0.15; Cu -3.79 -2.15 -6.20; Cu 0.01 -4.33 -6.23; Cu -3.78 2.19 -6.20; Cu 3.78 -2.14 -6.22; Cu -2.52 5.83 -4.21; S -0.44 1.50 7.46; Cu -0.01 4.37 -6.25; Cu 3.75 2.23 -6.28; S 1.47 -1.08 7.46; Mo 1.89 -4.69 5.84; S -1.69 -1.42 7.42; Cu 5.02 -5.80 -2.12; Cu -5.01 5.87 1.95; Cu 2.52 -4.32 -6.20; Cu -2.53 4.37 -6.23; S 2.75 1.86 7.46; S -3.59 1.13 7.40; S 0.21 -3.98 7.40; Cu -1.31 0.70 -8.34; Cu 0.02 -1.49 -8.35; Cu 1.25 0.76 -8.38; Mo -2.52 5.85 5.82; S 0.85 4.41 7.42; S -2.32 4.04 7.40; Cu -2.54 -1.47 -8.25; S 4.62 -0.70 7.42; Cu -5.06 5.84 -4.21; Mo 5.03 -4.32 5.83; Cu -0.07 2.95 -8.35; Cu 2.59 -1.43 -8.34; S -4.22 6.56 4.24; S 3.36 -3.62 7.40; Cu 5.01 -7.21 1.97; Cu 5.03 -4.33 -6.16; Cu -3.80 0.72 -8.20; Cu -1.25 -3.63 -8.24; Cu 1.29 -3.62 -8.26; Cu -5.05 7.28 -2.15; Cu -2.56 2.91 -8.26; S 5.24 -6.17 4.24; Cu -5.05 4.40 -6.25; Cu 3.81 0.81 -8.35; Cu 2.48 3.01 -8.34; Cu 3.81 -3.60 -8.20; Cu 3.75 -6.51 -6.23; Cu 5.01 -7.25 -4.19; Cu -1.29 5.12 -8.24; Cu -3.79 6.58 -6.23; Cu -4.99 2.94 -8.25; Cu 2.48 -5.74 -8.25; Cu -3.76 5.14 -8.24; S 1.25 0.76 10.46; S -1.92 0.39 10.51; S -0.03 -2.17 10.51; S -4.18 6.58 7.39; S 1.25 0.76 -10.67; S -1.85 0.41 -10.61; S 0.00 -2.11 -10.61; S 5.26 -6.13 7.40; S -0.64 3.33 10.51; S 3.16 -1.80 10.51; S -0.60 3.28 -10.61; Cu 5.01 -5.75 -8.20; S 3.10 -1.76 -10.61; S -3.16 -2.52 10.54; S -3.15 -2.52 -10.56; S 2.52 3.68 10.51; S 4.43 1.11 10.51; S 2.51 3.62 -10.61; S 4.36 1.10 -10.61; S -3.77 2.93 10.54; S -3.78 2.94 -10.56; S 1.88 -4.68 10.54; S 1.88 -4.69 -10.56; Mo -0.42 1.49 12.03; Cu -5.04 7.34 -8.26; Mo 1.46 -1.06 12.03; Mo -1.69 -1.42 12.08; S -2.52 5.84 10.55; S -2.52 5.84 -10.55; S 5.03 -4.33 10.55; S 5.03 -4.33 -10.55; Mo 2.72 1.84 12.03; Mo -3.57 1.12 12.10; Mo 0.20 -3.96 12.10; Mo 0.84 4.39 12.07; Mo 4.61 -0.70 12.07; Mo -2.31 4.03 12.10; Mo 3.35 -3.60 12.10; Mo -4.20 6.56 12.10; Mo 5.24 -6.15 12.10"}, "run_times": ["r²SCAN+rVV10 stresses of the perfect crystal, for its lattice, in the DFT code (1 atoms): 5 s on 16 vCPUs (AMD EPYC).", "relaxations with the learned potential PET-MAD, which propose the guest's sites, 3 runs (108 to 186 atoms): 175 to 190 s each on 16 vCPUs (AMD EPYC).", "r²SCAN+rVV10 relaxation, 4 runs (108 to 109 atoms): 95 to 377 s each on 8 vCPUs (AMD EPYC, Intel Xeon).", "r²SCAN+rVV10 single point, with a search for lower electronic states, in the DFT code, 11 runs (108 to 186 atoms): 372 to 3,390 s each on 16 vCPUs (AMD EPYC, Intel Xeon, Intel Xeon 6975P-C).", "rev-vdW-DF2 stresses of the perfect crystal, for its lattice, in the DFT code (1 atoms): 6 s on 16 vCPUs (AMD EPYC).", "rev-vdW-DF2 single point, with a search for lower electronic states, in the DFT code, 2 runs (108 atoms): 590 to 1,005 s each on 8 vCPUs (AMD EPYC, Intel Xeon).", "RPBE+D4 stresses of the perfect crystal, for its lattice, in the DFT code (1 atoms): 6 s on 16 vCPUs (AMD EPYC).", "RPBE+D4 single point, with a search for lower electronic states, in the DFT code, 2 runs (108 atoms): 1,121 to 2,034 s each on 8 vCPUs (Intel Xeon).", "r²SCAN+rVV10 relaxation, 16 runs (186 to 187 atoms): 198 to 753 s each on 16 vCPUs (AMD EPYC, AMD EPYC 9755, Intel Xeon).", "rev-vdW-DF2 single point, with a search for lower electronic states, in the DFT code (186 atoms): 874 s on 16 vCPUs (Intel Xeon 6975P-C).", "rev-vdW-DF2 single point, with a search for lower electronic states, in the DFT code, 5 runs (186 to 187 atoms): 33 to 45 s each on one H100.", "RPBE+D4 single point, with a search for lower electronic states, in the DFT code (186 atoms): 712 s on 16 vCPUs (Intel Xeon).", "RPBE+D4 single point, with a search for lower electronic states, in the DFT code, 5 runs (186 to 187 atoms): 30 to 48 s each on one H100.", "r²SCAN+rVV10 relaxation (186 atoms): 19 s on one H100.", "r²SCAN+rVV10 single point, with a search for lower electronic states, in the DFT code (186 atoms): 1,332 s on 32 vCPUs (Intel Xeon).", "r²SCAN+rVV10 single point, with a search for lower electronic states, in the DFT code, 3 runs (186 to 187 atoms): 71 to 96 s each on one H100."]}